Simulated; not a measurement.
{"formula": "Mo3IrB3", "space_group": "Cmcm", "property": "optical response and colour of a metal", "method": {"name": "r²SCAN", "program": "dft", "known_error": "In our tests on 21 metals, its reflectance near 633 nm missed the measured one by 4 percentage points in the median, but by 19 to 28 in copper, TiN and AuAl₂, and in an earlier test by 38 in VN."}, "notes": ["The spectrum is that of independent particles, without local fields or spin–orbit coupling. The free electrons' damping isn't calculated, but taken as 0.1 eV. The transitions between bands are smeared by 0.1 eV, and their lifetimes, which would smooth peaks and dips, are left out.", "A reflectance is a flat surface's at normal incidence, and the colour is that of its mirror reflection in daylight. They and ε are means over polarisations. The film is free-standing and has that mean ε, and the sunlight is AM1.5G. The sphere is far smaller than the wavelength, and a value for a range is a mean over photon energy.", "The lowest plasmon is taken as the first energy at which ε₁ rises through zero with an ε₂ under 2, or under 5 if that zero is sharp."], "values": {"unscreened_plasma_energy_of_free_electrons_eV": 3.9, "least_unscreened_plasma_energy_over_polarisations_eV": 3.57, "polarisation_of_plasmon_and_onset": "along c", "lowest_plasmon_eV": null, "interband_onset_eV": null, "reflectance_percent": {"450 nm": 55, "550 nm": 61, "633 nm": 64, "650 nm": 65}, "permittivity_at_633_nm": {"ε1": -5.2, "ε2": 30}, "interband_ε2": {"0.5 eV": 91, "0.75 eV": 72, "1 eV": 59, "1.25 eV": 47, "1.5 eV": 41, "2 eV": 29, "3 eV": 18, "5 eV": 12}, "plasmonic_quality_−ε1/ε2_at_633_nm": 0.18, "colour_CIELAB": {"L*": 82, "a*": 1, "b*": 5, "C*": 6}, "sunlight_absorbed_by_an_opaque_piece_percent": 36, "daylight_through_a_10_nm_film_percent": 17, "width_of_hyperbolic_range_eV": 0.0, "absorption_of_a_small_sphere_in_water_um2_per_um3": {"400 to 700 nm": 12, "700 to 1350 nm": 3.2}, "mean_interband_ε2_from_800_to_2500_nm": 60}, "structure": {"cell": {"a": 3.198, "b": 8.662, "c": 11.14}, "sites": [["Mo", "4c", 0, 0.0005, 0.25], ["Mo", "8f", 0, 0.2842, 0.6151], ["Ir", "4a", 0, 0, 0], ["B", "4c", 0, 0.2941, 0.25], ["B", "8f", 0, 0.4084, 0.1118]], "relaxed_in": "r²SCAN", "starting_structure": "a guess, made by putting other elements into another crystal's structure, and relaxing or resizing it with learned potentials"}, "ground_state": {"method": "r²SCAN", "program": "dft", "energy_above_hull_meV_per_atom": 49, "magnetic_order": "none"}, "notes_on_the_results": {"notes": ["The free electrons' plasma energy is 3.90 eV (3.6 along a, 3.6 along b and 4.5 along c). The plasmon is given for light polarised along c, where the crystal conducts best. That polarisation's ε₁ first rises through zero at 2.94 eV, but with an ε₂ of 13 that is too damped to count as a plasmon. That polarisation has no plasmon up to 24 eV.", "For light polarised along c, the ε₂ of the transitions between bands is already over 1 at 0.3 eV, the lowest energy that is looked at, so no onset is given.", "At 633 nm, by axis, ε is 3.1 + 35i along a, −7.0 + 29i along b and −12 + 25i along c. Depending on the polarisation, it reflects 61% along a, 64% along b and 67% along c, a contrast of 6 points.", "The absorption of a small sphere of it in water has no strong, clear peak between 0.5 and 5 eV, but rises to 43 μm² per μm³ by 5 eV. The sphere's plasmon needs ε₁ near −3.5 and a small ε₂.", "From 2.95 eV to 5.17 eV, ε₁ is negative for one polarisation and positive for another, and that is the widest of several such stretches. But to count as hyperbolic it has to be larger in size than ε₂ in both, and no such range is 0.05 eV wide. Within that stretch it comes nearest at 4.07 eV, where ε is −5.6 + 18i along a, 1.9 + 12i along b and 4.6 + 14i along c."]}, "run_times": {"this_property": ["r²SCAN single point with independent-particle optics (14 atoms, 450 k-points, 225-point k-mesh for the optics, 161 bands, k·p interpolation between the k-points): 2.3 min on 4 vCPUs (AMD EPYC)."]}}